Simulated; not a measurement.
{"formula": "NiCrSbO6", "space_group": "P4_2nm", "property": "magnetic ground state among collinear orders", "method": {"name": "r²SCAN+U (U = 2.4 eV on Ni and 1 eV on Cr)", "program": "dft", "known_error": "On oxides and halides with a U in our tests, it told rightly whether a magnet has a net moment or is an antiferromagnet in 158 of 184, missed measured ordered moments by 0.3 μB on average, and gave an order to 10 of 11 that really have none. Its competing phases and elements may have used any of our builds. Put on one zero, their energies agreed within 0.13 meV per atom in nine of ten, but about one magnetic run in fifty ended in another state."}, "notes": ["The moments are spins alone, and a site's is that within a sphere whose radius is about 0.4 of its atom's shortest bond.", "A label such as O1 counts that element's sites, in the structure's order.", "The values with spin–orbit coupling rest on a further run, with no atom moved and the spins started along c. All the others leave it out.", "In our tests on oxides, the gap in r²SCAN with a U missed measured ones by 0.5 eV on average, and was about as often too wide as too narrow."], "caution": "Some of these results are doubtful; see the notes after them.", "values": {"magnetic_order": "antiferromagnetic", "kind_of_order_is_decided_in_this_method": true, "net_moment_μB_per_formula_unit": 0.0, "site_moments_μB": {"Ni": [1.59, -1.59], "Cr": [1.26, -1.26], "O1": [0.07, -0.07], "O3": [0.07, -0.07]}, "with_spin_orbit": {"sizes_of_spin_moments_μB": {"Ni": 1.59, "Cr": 1.26}}, "without_it_on_the_same_k_points": {"sizes_of_spin_moments_μB": {"Ni": 1.59, "Cr": 1.26}}, "list_of_orders": [{"order": "parallel spins (1.6 μB on Cr)", "energy_meV_per_magnetic_atom": 0}, {"order": "the ground state's order (spins opposed in all of the Cr–Ni pairs at 3.03 Å, half at 3.52 Å and all of the Ni–Ni pairs at 4.50 Å)", "energy_meV_per_magnetic_atom": 10.5}, {"order": "spins opposed in none of the Cr–Ni pairs at 3.03 Å, half at 3.52 Å and all of the Ni–Ni pairs at 4.50 Å", "energy_meV_per_magnetic_atom": 25}, {"order": "Cr opposed to Ni (spins opposed in all of the Cr–Ni pairs at 3.03 Å, all at 3.52 Å and none of the Ni–Ni pairs at 4.50 Å)", "energy_meV_per_magnetic_atom": 43}]}, "structure": {"cell": {"a": 4.518, "c": 9.051}, "sites": [["Ni", "2a", 0, 0, 0], ["Cr", "2a", 0, 0, 0.3359], ["Sb", "2a", 0, 0, 0.6671], ["O", "4c", 0.1902, 0.1902, 0.4921], ["O", "4c", 0.1942, 0.1942, 0.1741], ["O", "4c", 0.2109, 0.2109, 0.8299]], "relaxed_in": "r²SCAN+U (U = 2.4 eV on Ni and 1 eV on Cr)", "starting_structure": "a calculated one from the Alexandria database"}, "ground_state": {"method": "r²SCAN+U", "program": "dft", "energy_above_hull_meV_per_atom": 122}, "notes_on_the_results": {"notes": ["By their coarse meshes of k-points, the list's energies can be several meV off.", "Spins are opposed in all of the Cr–Ni pairs at 3.04 Å and in half at 3.52 Å.", "This is the lowest state found from 21 collinear starts. The list's distances and energies, per Ni or Cr atom, are from rougher runs with fewer k-points, on the structure relaxed from parallel spins. With the two compared states relaxed and with the full k-points, this state lies 3.1 meV per Ni or Cr atom below parallel spins. The list leaves out further states, from +28 up.", "The electrons with a U may settle in several states, and this is the lowest that a search found in this cell.", "The ground state's band edges weren't searched for again with spin–orbit coupling, so its gap with that may be too wide."]}}